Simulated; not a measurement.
{"series": "The ions of M(C2H4)(CO), in the gas", "what_changes": "the central atom, M", "about": "These values are gathered from the members' own records, and the series may have further members that aren't given here. A pair of members is compared in the methods that have both. The methods disagree on it if two put it in opposite orders, each by more than any stated margin, and it's otherwise too close to tell if one is within that margin. Signs are counted likewise. A percentage is null where the mean size is within the margin. Agreement between methods doesn't show that they're right.", "quantities": [{"quantity": "the vertical ionisation energy, in eV", "methods_and_checks": ["Single points in PySCF, in a triple-zeta basis with diffuse functions (quadruple zeta for CCSD(T)), on ωB97X-D3(BJ) structures, with a shared spin–orbit shift and, unless the value is vertical, zero-point energy. A member may never have been made. The check that follows covers only the members that are marked as within it. On 24 measured vertical ionisation energies of transition metals' compounds (d⁰ and d¹⁰ halides and oxides, metallocenes and two carbonyls), ωB97M-V is off by a mean of 0.22 eV (2.3%), which passes the limit of 5% that was set beforehand, as do its trends."], "members": [{"member": "Mo(C2H4)(CO)", "note": "The methods disagree on the spin of Mo(C2H4)(CO): the singlet is lower in B2GP-PLYP-D3(BJ), by up to 0.19 eV. The relaxed Mo(C2H4)(CO) is taken as the quintet in every method.", "ωB97M-V": 6.79, "PBE0-D3(BJ)": 7.14, "r²SCAN-D4": 7.38, "B2GP-PLYP-D3(BJ)": 6.97, "CCSD(T)": 7.08}, {"member": "Ru(C2H4)(CO)", "note": "The triplet of Ru(C2H4)(CO) lies too close to its singlet to be sure of its spin.", "ωB97M-V": 6.98, "PBE0-D3(BJ)": 7.01, "r²SCAN-D4": 7.03, "B2GP-PLYP-D3(BJ)": 7.28, "CCSD(T)": 7.2}, {"member": "Rh(C2H4)(CO)", "ωB97M-V": 8.03, "PBE0-D3(BJ)": 8.14, "r²SCAN-D4": 8.26, "B2GP-PLYP-D3(BJ)": 8.31, "CCSD(T)": 8.17}, {"member": "Ir(C2H4)(CO)", "ωB97M-V": 7.87, "PBE0-D3(BJ)": 7.93, "r²SCAN-D4": 8.03, "B2GP-PLYP-D3(BJ)": 8.14, "CCSD(T)": 8.07}, {"member": "Ni(C2H4)(CO)", "note": "ωB97M-V is 0.52 eV from CCSD(T) for this value, so the main value is unsure. CCSD(T) is unsure, since its triples move it by 0.90 eV for this value. Its own record has more doubts.", "ωB97M-V": 7.23, "PBE0-D3(BJ)": 7.32, "r²SCAN-D4": 7.83, "B2GP-PLYP-D3(BJ)": 8.72, "CCSD(T)": 7.75}], "agreement": {"margin": 0.05, "all methods": {"on_each_member's_sign": {"agree": 5, "disagree": 0}, "on_each_pair's_order": {"agree": 7, "disagree": 3}}, "PBE0-D3(BJ) against ωB97M-V": {"on_each_member's_sign": {"agree": 5, "disagree": 0}, "on_each_pair's_order": {"agree": 9, "disagree": 1}, "mean_difference": 0.128, "mean_absolute_difference_as_percent_of_the_mean_size": 1.7, "mean_absolute_difference_in_changes_between_members_as_percent_of_their_mean_size": 20.5}, "r²SCAN-D4 against ωB97M-V": {"on_each_member's_sign": {"agree": 5, "disagree": 0}, "on_each_pair's_order": {"agree": 9, "disagree": 1}, "mean_difference": 0.326, "mean_absolute_difference_as_percent_of_the_mean_size": 4.4, "mean_absolute_difference_in_changes_between_members_as_percent_of_their_mean_size": 45.4}, "B2GP-PLYP-D3(BJ) against ωB97M-V": {"on_each_member's_sign": {"agree": 5, "disagree": 0}, "on_each_pair's_order": {"agree": 8, "disagree": 2}, "mean_difference": 0.504, "mean_absolute_difference_as_percent_of_the_mean_size": 6.8, "mean_absolute_difference_in_changes_between_members_as_percent_of_their_mean_size": 78.6}, "CCSD(T) against ωB97M-V": {"on_each_member's_sign": {"agree": 5, "disagree": 0}, "on_each_pair's_order": {"agree": 10, "disagree": 0}, "mean_difference": 0.274, "mean_absolute_difference_as_percent_of_the_mean_size": 3.7, "mean_absolute_difference_in_changes_between_members_as_percent_of_their_mean_size": 25.2}}}, {"quantity": "the adiabatic ionisation energy, in eV", "methods_and_checks": ["Single points in PySCF, in a triple-zeta basis with diffuse functions (quadruple zeta for CCSD(T)), on ωB97X-D3(BJ) structures, with a shared spin–orbit shift and, unless the value is vertical, zero-point energy. A member may never have been made. Each ion has the lowest form that any start reached. Other isomers weren't searched for, and may lie lower. The check that follows covers only the members that are marked as within it. On 23 measured adiabatic ionisation energies of transition metals' compounds (small oxides, carbonyls, Cp compounds and three monofluorides), ωB97M-V is off by a mean of 0.22 eV (2.9%), which passes the limit of 5% that was set beforehand, as do its trends."], "members": [{"member": "Mo(C2H4)(CO)", "note": "The methods disagree on the spin of Mo(C2H4)(CO): the singlet is lower in B2GP-PLYP-D3(BJ), by up to 0.19 eV. The relaxed Mo(C2H4)(CO) is taken as the quintet in every method. The methods disagree on the spin of Mo(C2H4)(CO)⁺: the quartet is lower in PBE0-D3(BJ) and r²SCAN-D4, by up to 0.10 eV. The relaxed Mo(C2H4)(CO)⁺ is taken as the sextet in every method.", "ωB97M-V": 6.26, "PBE0-D3(BJ)": 6.62, "r²SCAN-D4": 6.8, "B2GP-PLYP-D3(BJ)": 6.4, "CCSD(T)": 6.36}, {"member": "Ru(C2H4)(CO)", "note": "The triplet of Ru(C2H4)(CO) lies too close to its singlet to be sure of its spin.", "ωB97M-V": 6.8, "PBE0-D3(BJ)": 6.92, "r²SCAN-D4": 7.0, "B2GP-PLYP-D3(BJ)": 7.23, "CCSD(T)": 7.12}, {"member": "Rh(C2H4)(CO)", "note": "The triplet of Rh(C2H4)(CO)⁺ lies too close to its singlet to be sure of its spin.", "ωB97M-V": 7.25, "PBE0-D3(BJ)": 7.3, "r²SCAN-D4": 7.3, "B2GP-PLYP-D3(BJ)": 7.31, "CCSD(T)": 7.2}, {"member": "Ir(C2H4)(CO)", "ωB97M-V": 7.76, "PBE0-D3(BJ)": 7.65, "r²SCAN-D4": 7.68, "B2GP-PLYP-D3(BJ)": 7.68, "CCSD(T)": 7.64}, {"member": "Ni(C2H4)(CO)", "note": "ωB97M-V is 0.65 eV from CCSD(T) for this value, so the main value is unsure. CCSD(T) is unsure, since its triples move it by 1.09 eV for this value. Its own record has more doubts.", "ωB97M-V": 6.74, "PBE0-D3(BJ)": 6.97, "r²SCAN-D4": 7.73, "B2GP-PLYP-D3(BJ)": 8.41, "CCSD(T)": 7.39}], "agreement": {"margin": 0.05, "all methods": {"on_each_member's_sign": {"agree": 5, "disagree": 0}, "on_each_pair's_order": {"agree": 7, "disagree": 3}}, "PBE0-D3(BJ) against ωB97M-V": {"on_each_member's_sign": {"agree": 5, "disagree": 0}, "on_each_pair's_order": {"agree": 9, "disagree": 0, "too_close_to_tell": 1}, "mean_difference": 0.13, "mean_absolute_difference_as_percent_of_the_mean_size": 2.5, "mean_absolute_difference_in_changes_between_members_as_percent_of_their_mean_size": 31.9}, "r²SCAN-D4 against ωB97M-V": {"on_each_member's_sign": {"agree": 5, "disagree": 0}, "on_each_pair's_order": {"agree": 7, "disagree": 2, "too_close_to_tell": 1}, "mean_difference": 0.34, "mean_absolute_difference_as_percent_of_the_mean_size": 5.3, "mean_absolute_difference_in_changes_between_members_as_percent_of_their_mean_size": 74.9}, "B2GP-PLYP-D3(BJ) against ωB97M-V": {"on_each_member's_sign": {"agree": 5, "disagree": 0}, "on_each_pair's_order": {"agree": 7, "disagree": 3}, "mean_difference": 0.444, "mean_absolute_difference_as_percent_of_the_mean_size": 6.8, "mean_absolute_difference_in_changes_between_members_as_percent_of_their_mean_size": 110.3}, "CCSD(T) against ωB97M-V": {"on_each_member's_sign": {"agree": 5, "disagree": 0}, "on_each_pair's_order": {"agree": 8, "disagree": 2}, "mean_difference": 0.18, "mean_absolute_difference_as_percent_of_the_mean_size": 3.6, "mean_absolute_difference_in_changes_between_members_as_percent_of_their_mean_size": 54.4}}}, {"quantity": "the adiabatic electron affinity, in eV", "methods_and_checks": ["Single points in PySCF, in a triple-zeta basis with diffuse functions (quadruple zeta for CCSD(T)), on ωB97X-D3(BJ) structures, with a shared spin–orbit shift and, unless the value is vertical, zero-point energy. A member may never have been made. Each ion has the lowest form that any start reached. Other isomers weren't searched for, and may lie lower. The check that follows covers only the members that are marked as within it. On 36 measured adiabatic electron affinities of transition metals' compounds (mostly oxides and carbonyls, with only two halides), ωB97M-V is off by a mean of 0.20 eV (9.8%), which passes the limit of 12% that was set beforehand, as do its trends."], "members": [{"member": "Mo(C2H4)(CO)", "note": "The methods disagree on the spin of Mo(C2H4)(CO): the singlet is lower in B2GP-PLYP-D3(BJ), by up to 0.19 eV. The relaxed Mo(C2H4)(CO) is taken as the quintet in every method. The methods disagree on the spin of Mo(C2H4)(CO)⁻: the sextet is lower in ωB97M-V, by up to 0.02 eV. The relaxed Mo(C2H4)(CO)⁻ is taken as the doublet in every method. Its own record has more doubts.", "ωB97M-V": 0.71, "PBE0-D3(BJ)": 0.77, "r²SCAN-D4": 0.86, "B2GP-PLYP-D3(BJ)": 1.12, "CCSD(T)": 1.06}, {"member": "Ru(C2H4)(CO)", "note": "The triplet of Ru(C2H4)(CO) lies too close to its singlet to be sure of its spin. In the reference determinant of B2GP-PLYP-D3(BJ), Ru(C2H4)(CO)⁻ is a mixture of spins (⟨S²⟩ is 0.95, against 0.75 for a pure doublet), which makes B2GP-PLYP-D3(BJ) less sure.", "ωB97M-V": 1.1, "PBE0-D3(BJ)": 1.13, "r²SCAN-D4": 1.22, "B2GP-PLYP-D3(BJ)": 1.12, "CCSD(T)": 1.17}, {"member": "Rh(C2H4)(CO)", "note": "ωB97M-V is 0.42 eV from CCSD(T) for this value, so the main value is unsure.", "ωB97M-V": 1.37, "PBE0-D3(BJ)": 1.51, "r²SCAN-D4": 1.7, "B2GP-PLYP-D3(BJ)": 2.0, "CCSD(T)": 1.79}, {"member": "Ir(C2H4)(CO)", "note": "ωB97M-V is 0.41 eV from CCSD(T) for this value, so the main value is unsure.", "ωB97M-V": 1.41, "PBE0-D3(BJ)": 1.66, "r²SCAN-D4": 1.77, "B2GP-PLYP-D3(BJ)": 1.91, "CCSD(T)": 1.82}, {"member": "Ni(C2H4)(CO)", "note": "The double hybrid lies 1.59 eV outside the other functionals' range for this value. Either side may be wrong, as where one determinant describes a species badly. In B2GP-PLYP-D3(BJ) the vertical affinity is above the adiabatic one, by up to 1.47 eV in electronic energy, which a method's own lowest structures and states couldn't give. These are single points on ωB97X-D3(BJ)'s, so at least one of the two values is poor there. Its own record has more doubts.", "ωB97M-V": 0.36, "PBE0-D3(BJ)": 0.5, "r²SCAN-D4": 0.59, "B2GP-PLYP-D3(BJ)": -1.23, "CCSD(T)": 0.32}], "agreement": {"margin": 0.05, "all methods": {"on_each_member's_sign": {"agree": 4, "disagree": 1}, "on_each_pair's_order": {"agree": 8, "disagree": 1, "too_close_to_tell": 1}}, "PBE0-D3(BJ) against ωB97M-V": {"on_each_member's_sign": {"agree": 5, "disagree": 0}, "on_each_pair's_order": {"agree": 9, "disagree": 0, "too_close_to_tell": 1}, "mean_difference": 0.124, "mean_absolute_difference_as_percent_of_the_mean_size": 12.5, "mean_absolute_difference_in_changes_between_members_as_percent_of_their_mean_size": 18.8}, "r²SCAN-D4 against ωB97M-V": {"on_each_member's_sign": {"agree": 5, "disagree": 0}, "on_each_pair's_order": {"agree": 9, "disagree": 0, "too_close_to_tell": 1}, "mean_difference": 0.238, "mean_absolute_difference_as_percent_of_the_mean_size": 24.0, "mean_absolute_difference_in_changes_between_members_as_percent_of_their_mean_size": 23.9}, "B2GP-PLYP-D3(BJ) against ωB97M-V": {"on_each_member's_sign": {"agree": 4, "disagree": 1}, "on_each_pair's_order": {"agree": 8, "disagree": 0, "too_close_to_tell": 2}, "mean_difference": -0.006, "mean_absolute_difference_as_percent_of_the_mean_size": 63.6, "mean_absolute_difference_in_changes_between_members_as_percent_of_their_mean_size": 178.3}, "CCSD(T) against ωB97M-V": {"on_each_member's_sign": {"agree": 5, "disagree": 0}, "on_each_pair's_order": {"agree": 9, "disagree": 0, "too_close_to_tell": 1}, "mean_difference": 0.242, "mean_absolute_difference_as_percent_of_the_mean_size": 26.1, "mean_absolute_difference_in_changes_between_members_as_percent_of_their_mean_size": 45.7}}}, {"quantity": "the peak of the total cross section for ionisation by electrons, in Å²", "methods_and_checks": ["The binary-encounter-Bethe (BEB) model, on PySCF's Hartree–Fock orbitals with its threshold moved to DFT's ionisation energy, or on G₀W₀'s levels from ωB97X-D3(BJ). Both have core potentials beyond Ne. On 1 measured peak cross section of a transition metal's compound, BEB on Hartree–Fock's levels is off by 0.30 Å² (2.0%), but that is too few to judge."], "members": [{"member": "Mo(C2H4)(CO)", "note": "The methods disagree on the spin of Mo(C2H4)(CO): the singlet is lower in B2GP-PLYP-D3(BJ), by up to 0.19 eV. The relaxed Mo(C2H4)(CO) is taken as the quintet in every method.", "BEB on Hartree–Fock's levels": 14.1, "BEB on G₀W₀'s levels": 16.6}, {"member": "Ru(C2H4)(CO)", "note": "The triplet of Ru(C2H4)(CO) lies too close to its singlet to be sure of its spin.", "BEB on Hartree–Fock's levels": 14.9, "BEB on G₀W₀'s levels": 17.1}, {"member": "Rh(C2H4)(CO)", "BEB on Hartree–Fock's levels": 13.8, "BEB on G₀W₀'s levels": 16.3}, {"member": "Ir(C2H4)(CO)", "BEB on Hartree–Fock's levels": 14.1, "BEB on G₀W₀'s levels": 16.6}, {"member": "Ni(C2H4)(CO)", "BEB on Hartree–Fock's levels": 11.3, "BEB on G₀W₀'s levels": 13.7}], "agreement": {"BEB on G₀W₀'s levels against BEB on Hartree–Fock's levels": {"on_each_member's_sign": {"agree": 5, "disagree": 0}, "on_each_pair's_order": {"agree": 9, "disagree": 0, "too_close_to_tell": 1}, "mean_difference": 2.42, "mean_absolute_difference_as_percent_of_the_mean_size": 17.7, "mean_absolute_difference_in_changes_between_members_as_percent_of_their_mean_size": 9.3}}}, {"quantity": "the mean static electronic polarisability, in Å³", "methods_and_checks": ["ωB97M-V without its VV10 term, in PySCF, with all electrons in x2c-TZVPPall and diffuse functions. The polarisability is the electronic part alone, from the dipole in small static fields. The check that follows covers only the members that are marked as within it. On 16 measured polarisabilities (of hydrides, halides, three metallocenes and OsO4), ωB97M-V is off by a mean of 0.31 Å³ (3.6%), which passes the limit of 6% that was set beforehand, as do its trends."], "members": [{"member": "Mo(C2H4)(CO)", "note": "The methods disagree on the spin of Mo(C2H4)(CO): the singlet is lower in B2GP-PLYP-D3(BJ), by up to 0.19 eV. The relaxed Mo(C2H4)(CO) is taken as the quintet in every method.", "ωB97M-V": 16.2}, {"member": "Ru(C2H4)(CO)", "note": "The triplet of Ru(C2H4)(CO) lies too close to its singlet to be sure of its spin.", "ωB97M-V": 11.2}, {"member": "Rh(C2H4)(CO)", "ωB97M-V": 11.7}, {"member": "Ir(C2H4)(CO)", "ωB97M-V": 12.6}, {"member": "Ni(C2H4)(CO)", "ωB97M-V": 10.6}]}]}